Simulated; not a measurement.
{"formula": "RuP2", "space_group": "Pnnm", "property": "relaxed structure and ground state", "method": {"name": "BLYP", "program": "dft", "in_general": "The crystal is relaxed with density functional theory in a plane-wave PAW code, using BLYP, a GGA functional, with spin. DFT starts from a learned potential's guess (PET-MAD or PET-OMat) where that lies near the starting structure, and from the starting structure too where the guess goes far. A few collinear magnetic orders are tried wherever a moment survives, and the relaxation keeps the starting symmetry unless such an order lowers it. All this is at 0 K, for perfectly ordered crystals, without zero-point energy, spin–orbit coupling, a Hubbard U or long-range dispersion forces."}, "values": {"volume_Å3_per_atom": 15.59, "density_g_per_cm3": 5.79, "formation_energy_eV_per_atom": -0.493, "band_gap_eV": 0.47, "least_direct_gap_eV": 0.88, "magnetic_order": "none"}, "structure": {"cell": {"a": 5.199, "b": 6.016, "c": 2.991}, "sites": [["Ru", "2a", 0, 0, 0], ["P", "4g", 0.1634, 0.3741, 0]], "relaxed_in": "BLYP", "starting_structure": "a measured one from the Crystallography Open Database", "before_relaxation": {"space_group": "Pnnm", "cell": {"a": 5.117, "b": 5.892, "c": 2.871}, "sites": [["Ru", "2a", 0, 0, 0], ["P", "4g", 0.1617, 0.3727, 0]]}}, "measured": ["Measured at an unlisted temperature: a = 5.117 Å, b = 5.892 Å and c = 2.871 Å (Acta Chemica Scandinavica A 31, 253, 1977; COD 9009913). The relaxed volume is 8.1% larger. In the measured cell, the relaxed fractional coordinates put every atom within 0.02 Å of its measured place."], "notes_on_the_results": {"notes": ["Relaxed RuP₂: space group Pnnm, 6 atoms in the primitive cell, 15.59 Å³ per atom, 5.79 g/cm³", "Neighbours: Ru has 6 P (2 at 2.41 and 4 at 2.42 Å) and 2 Ru at 2.99 Å [RuP₆ octahedron, angles 76 to 104°]. P has 1 P at 2.28 Å and 3 Ru (1 at 2.41 and 2 at 2.42 Å).", "Formation energy: −0.493 eV per atom, from hcp Ru (space group P6_3/mmc) and black P (space group Cmce; measured enthalpies start from red P or else from white P, which lies higher).", "Magnetism: no moments survive from a start with parallel spins.", "Band gap (BLYP): 0.47 eV, indirect, from a point near k = (0.5, 0.5, 0.14) to a point near k = (0, 0, 0.21). The least direct gap is 0.88 eV, at a point near k = (0, 0.26, 0.23). Here k is in the reciprocal axes of the conventional cell."]}, "run_times": {"this_calculation": ["BLYP single point, 3 runs (6 atoms): from 5 s (108 k-points, spin-polarised) to 7 s (396 k-points) on 4 vCPUs (Intel Xeon), summing to 19 s.", "BLYP relaxation (6 atoms, 216 k-points, 7 steps): 11 s on 4 vCPUs (Intel Xeon).", "BLYP single point with band energies, 5 runs (6 atoms, 240 k-points): from 6 s (bands at 38 k-points) to 7 s (bands at 10 k-points) on 4 vCPUs (Intel Xeon), summing to 32 s.", "Together these used 4.1 vCPU-minutes."]}}